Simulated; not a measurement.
{"formula": "EuNi5As3", "space_group": "Cmcm", "property": "surface energy and work function", "of": {"face": "(0 1 0)", "termination": "2 Ni, with Eu at 0.36 Å beneath it as cut"}, "method": {"name": "r²SCAN on a slab", "program": "dft", "known_error": "In our r²SCAN tests on four faces of Fe and Ni, work functions were 0.25 to 1.0 eV too low, and Fe's mean surface energy matched measurement; other magnets' are untested."}, "notes": ["The slab was started in the crystal's magnetic order, and no other was tried at the face.", "The surface stress is rough: in our test on one face of a metal, it went from 0.8 to 1.9 N/m with the mesh and the thickness.", "The moments are sizes, for each element's outermost atoms, however deep those lie. Each is within a sphere whose radius is about 0.4 of its atom's shortest bond, so a change in that bond at the face changes the value by that alone.", "The cut breaks 18.3 Eu–Ni (3.33 Å), 9.2 Eu–As (3.26 Å), 9.2 Ni–As (2.26 Å) and 9.2 Ni–Ni (2.79 Å) bonds per nm², for the two new faces together.", "The slab is bare and stoichiometric. A learned potential (PET-OMat) chose its cut and starting positions, from which r²SCAN relaxed it. A reconstruction may have been missed, and no other thickness was tried.", "The remaining notes are on the crystal's structure and ground state.", "r²SCAN puts Eu's filled 4f levels too high, which narrows the gap of a compound of divalent Eu or closes it, and its volume can be 5% too small.", "r²SCAN can choose the wrong magnetic order in a metal."], "caution": "The crystal's structure or ground state is in some doubt; see the notes after the results.", "structure": {"cell": {"a": 3.712, "b": 12.093, "c": 11.755}, "sites": [["Eu", "4c", 0, 0.1638, 0.25], ["Ni", "4a", 0, 0, 0], ["Ni", "8f", 0, 0.1933, 0.5668], ["Ni", "8f", 0, 0.4513, 0.1444], ["As", "4c", 0, 0.8853, 0.25], ["As", "8f", 0, 0.3789, 0.543]], "relaxed_in": "r²SCAN", "starting_structure": "a calculated one from the Materials Project", "slab": {"atoms": 36, "thickness_A": 12.1, "surface_cell": {"a": 3.71, "b": 11.75, "gamma": 90.0}}}, "values": {"surface_energy_J_per_m2": 1.26, "work_function_eV": 3.94, "tensile_surface_stress_averaged_over_directions_N_per_m": 0.9, "outer_atoms_move_out_from_slab_middle_A": {"Ni": -0.17}, "moment_within_spheres_of_topmost_atoms_μB": {"Eu": 6.78}, "their_moment_within_spheres_in_the_crystal_μB": {"Eu": 6.76}}, "ground_state": {"method": "r²SCAN", "program": "dft", "energy_above_hull_meV_per_atom": 0, "magnetic_order": "antiferromagnetic", "kind_of_order_is_decided_in_this_method": false}, "notes_on_the_results": {"notes": ["Another cut of this face gives 1.28 J/m².", "The remaining notes are on the crystal's structure and ground state.", "The magnetic order is undecided, since the lowest states are too close to rank with confidence."]}, "run_times": {"this_property": ["The learned potential PET-OMat, first guess at the structure, which DFT may not use (36 atoms): 10 s on 4 vCPUs (AMD EPYC).", "The learned potential PET-OMat, screening and relaxations of candidate slabs, 3 runs (at most 96 atoms): from 53 s (1 face) to 3.5 min (4 faces) on 16 vCPUs (AMD EPYC), summing to 5.3 min.", "r²SCAN relaxation in a fixed cell, 6 runs (spin-polarised, cell with vacuum): from 2.3 min (36 atoms, 30 k-points, 4 steps) to 15 min (72 atoms, 20 k-points, 5 steps) on 16 vCPUs (Intel Xeon), summing to 42 min.", "r²SCAN single point, 9 runs (spin-polarised): from 3.4 min (36 atoms, 75 k-points, cell with vacuum) to 22 min (72 atoms, 45 k-points, cell with vacuum) on 16 vCPUs (Intel Xeon), summing to 70 min.", "Together these used 31 vCPU-hours.", "These runs were for 6 cuts of its faces together."]}}